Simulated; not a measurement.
{"material": "amorphous Si₇₀Y₃₀ oxynitride with 36% N", "family": "silicate glasses and oxynitrides", "design": {"base": "Si", "second": "Y", "second_percent": 30, "third": null, "third_percent": 0, "fourth": null, "fourth_percent": 0, "nitrogen": 36}, "nominal_atomic_percent": {"N": 21.98, "O": 39.08, "Si": 27.26, "Y": 11.68}, "method": "One cell of this glass, which learned potentials quenched from the melt and DFT then relaxed. One cell's values scatter about the glass's. Springs kept the hot anions from pairing. So fast a quench leaves more disorder than a real glass has, and the composition may really crystallise or unmix. VASP then calculated the cells in r²SCAN+rVV10 at one k-point, without spin. A cell counts as relaxed if no force is over 0.15 eV/Å. A learned potential proposes how the ions follow a strain or a field, and directions in which it slides are pinned. That can leave one cell's modulus a fifth too high. The moduli are Voigt's averages, an upper bound. Neighbours are counted within 1.32 times the cation's usual distance to its three nearest anions, and their means are over the cations. The mean bond length averages each kind of bond's median. The formation energy is from the elements' crystals and molecules, whose runs had their own cutoff and k-meshes, with no correction. The electrons' responses are plain r²SCAN's. The spectrum is of independent electrons on a finer mesh, with the empty bands raised by HSE06's shift. Tauc's line is fitted where α is 30,000 to 200,000 per cm, and no gap is given where it ends well below the cells' lowest transitions. The index is at 633 nm, from ε∞ in a finite field, with that spectrum's dispersion.", "check_against_measurements": {"summary": "Against measurements on dense films and bulk glasses of oxides and oxynitrides, this method's mean error, and its root-mean-square error in a change, were: density 1% low and 5% (45 cases); Young's modulus 18% low and 21% (29 cases); index 1% high and 3% (34 cases); dielectric constant κ 3% low and 37% (76 cases); Tauc gap 13% low and 23% (31 cases, and 1 with no value). Over amorphous materials of all sorts, they were 1% high and 2% for 50 bond lengths, and 1% high and 13% for 53 coordination numbers. No formation energy or thermal conductivity was compared.", "properties": {"density": {"bar": "met", "least_change_taken_as_resolved": "12%"}, "Young's modulus": {"bar": "missed, with an error in a change of 21% (23% among films), against a bar of 11% and 64% for predicting no change", "least_change_taken_as_resolved": "26%"}, "refractive index": {"bar": "missed, with an error in a change of 4.1% among films, against a bar of 3.5% and 19% for predicting no change", "least_change_taken_as_resolved": "7%"}, "dielectric constant κ": {"bar": "missed, with an error in a change of 37% (45% among films), against a bar of 15% and 90% for predicting no change", "least_change_taken_as_resolved": "45%"}, "Tauc gap": {"bar": "missed, with an error in a change of 23%, against a bar of 9% and 39% for predicting no change", "least_change_taken_as_resolved": "26%"}, "mean bond length": {"bar": "missed, with an error in a change of 2.7% among films, against a bar of 2% and 22% for predicting no change", "least_change_taken_as_resolved": "4%"}, "mean coordination number": {"bar": "missed, with an error in a change of 13% (15% among films), against a bar of 10% and 69% for predicting no change", "least_change_taken_as_resolved": "17%"}}}, "atoms_in_the_cell": {"N": 22, "O": 39, "Si": 27, "Y": 12}, "density_g_per_cm3": 3.676, "youngs_modulus_gpa": 124.156, "mean_coordination": 4.692, "mean_bond_length_angstrom": 1.965, "formation_energy_ev_per_atom": -2.512, "bulk_modulus_gpa": 97.261, "shear_modulus_gpa": 48.226, "failures": [], "structure_from_the_learned_potential": {"cubic_cell_side_angstrom": 10.784, "positions_angstrom": {"N": [[1.401, 0.36, 10.673], [8.946, 8.844, 3.264], [4.926, 1.602, 7.485], [7.596, 0.448, 7.782], [8.755, 6.378, 7.906], [2.917, 7.78, 4.279], [1.159, 5.729, 0.255], [0.963, 7.284, 6.43], [5.993, 6.008, 7.237], [9.671, 4.44, 9.887], [3.991, 1.652, 10.085], [0.121, 7.761, 9.465], [5.441, 6.406, 4.55], [7.129, 4.004, 8.718], [9.818, 9.03, 7.179], [4.132, 4.095, 8.363], [1.376, 5.283, 8.347], [8.29, 8.919, 9.152], [3.374, 6.048, 6.616], [7.677, 2.608, 0.65], [4.302, 1.449, 4.804], [1.485, 3.274, 10.419]], "O": [[5.039, 3.979, 5.579], [1.61, 5.433, 4.734], [9.384, 10.288, 0.302], [9.393, 1.244, 5.892], [7.269, 8.144, 6.145], [8.133, 5.719, 5.503], [10.216, 6.521, 3.821], [2.106, 3.553, 6.476], [6.264, 9.154, 3.643], [6.637, 10.653, 10.251], [3.608, 4.475, 0.669], [5.612, 6.0, 9.906], [1.365, 1.24, 5.26], [3.783, 2.97, 2.792], [6.861, 2.267, 5.74], [5.828, 1.638, 2.384], [9.635, 3.827, 7.312], [10.169, 0.373, 8.735], [1.629, 8.175, 1.017], [10.053, 7.22, 1.361], [5.096, 9.596, 6.086], [3.543, 5.593, 2.96], [10.043, 1.964, 10.711], [9.759, 3.936, 1.756], [7.288, 8.834, 1.107], [5.817, 4.686, 2.061], [2.203, 1.878, 8.391], [10.576, 1.621, 2.857], [0.65, 9.498, 4.857], [8.155, 2.728, 3.307], [7.908, 0.288, 2.434], [3.525, 0.202, 2.607], [7.514, 10.563, 5.201], [7.87, 6.368, 2.527], [3.786, 9.017, 9.459], [1.531, 4.164, 2.348], [4.65, 7.695, 2.053], [1.913, 9.573, 7.089], [10.41, 3.686, 4.445]], "Si": [[7.393, 1.829, 2.101], [8.928, 10.207, 8.096], [4.414, 1.449, 3.136], [7.911, 9.709, 10.603], [4.258, 4.385, 2.125], [0.557, 8.912, 6.365], [2.224, 1.734, 10.104], [9.519, 7.835, 8.504], [10.515, 0.481, 10.388], [7.486, 6.623, 6.695], [9.84, 3.01, 3.102], [5.214, 2.311, 5.937], [4.267, 7.044, 3.507], [3.841, 2.365, 8.501], [2.7, 4.686, 7.513], [6.474, 9.28, 5.284], [8.714, 4.602, 8.452], [9.216, 7.267, 2.803], [2.261, 6.746, 5.484], [4.933, 5.646, 5.962], [5.729, 5.011, 8.638], [0.458, 7.317, 0.242], [7.819, 1.044, 6.222], [9.223, 3.285, 0.345], [7.552, 9.476, 2.661], [1.987, 4.333, 0.823], [0.629, 4.666, 9.711]], "Y": [[5.275, 10.13, 8.289], [10.353, 5.463, 5.876], [6.236, 6.684, 0.988], [2.871, 10.331, 5.089], [2.213, 7.644, 8.444], [1.974, 3.134, 4.313], [0.38, 2.045, 7.01], [1.331, 6.417, 2.76], [3.081, 9.772, 0.669], [7.059, 4.811, 3.898], [6.509, 2.001, 9.621], [9.915, 10.78, 4.096]]}}, "structure_relaxed_by_dft": {"cubic_cell_side_angstrom": 10.76, "positions_angstrom": {"N": [[1.396, 0.357, 10.671], [8.914, 8.807, 3.292], [4.904, 1.59, 7.454], [7.576, 0.472, 7.777], [8.726, 6.36, 7.894], [2.917, 7.776, 4.266], [1.168, 5.729, 0.235], [0.959, 7.276, 6.416], [5.997, 5.954, 7.195], [9.631, 4.46, 9.877], [3.976, 1.643, 10.063], [0.112, 7.747, 9.442], [5.44, 6.408, 4.537], [7.104, 3.99, 8.716], [9.789, 9.013, 7.162], [4.118, 4.083, 8.336], [1.328, 5.253, 8.292], [8.259, 8.904, 9.135], [3.37, 6.051, 6.614], [7.671, 2.605, 0.662], [4.299, 1.437, 4.786], [1.479, 3.275, 10.395]], "O": [[4.996, 3.969, 5.531], [1.625, 5.426, 4.729], [9.356, 10.282, 0.31], [9.369, 1.23, 5.874], [7.244, 8.136, 6.143], [8.142, 5.723, 5.472], [10.209, 6.482, 3.809], [2.112, 3.537, 6.461], [6.228, 9.13, 3.635], [6.61, 10.635, 10.261], [3.609, 4.478, 0.66], [5.582, 6.004, 9.862], [1.36, 1.236, 5.229], [3.774, 2.945, 2.758], [6.846, 2.293, 5.725], [5.831, 1.633, 2.392], [9.599, 3.8, 7.304], [10.161, 0.367, 8.707], [1.623, 8.168, 1.028], [10.017, 7.21, 1.359], [5.054, 9.555, 6.087], [3.549, 5.578, 2.964], [10.017, 1.982, 10.627], [9.752, 3.94, 1.755], [7.274, 8.799, 1.116], [5.82, 4.667, 2.064], [2.189, 1.869, 8.376], [10.56, 1.606, 2.803], [0.652, 9.479, 4.839], [8.163, 2.708, 3.314], [7.896, 0.272, 2.434], [3.525, 0.185, 2.599], [7.45, 10.557, 5.196], [7.846, 6.338, 2.533], [3.778, 8.994, 9.449], [1.543, 4.164, 2.347], [4.64, 7.678, 2.03], [1.909, 9.558, 7.081], [10.418, 3.653, 4.446]], "Si": [[7.399, 1.815, 2.108], [8.901, 10.193, 8.076], [4.414, 1.437, 3.123], [7.89, 9.686, 10.593], [4.256, 4.372, 2.118], [0.549, 8.899, 6.351], [2.213, 1.728, 10.094], [9.489, 7.823, 8.484], [10.494, 0.485, 10.364], [7.477, 6.608, 6.671], [9.846, 3.0, 3.091], [5.194, 2.312, 5.915], [4.266, 7.039, 3.496], [3.829, 2.354, 8.479], [2.686, 4.679, 7.497], [6.436, 9.256, 5.276], [8.683, 4.587, 8.438], [9.192, 7.238, 2.81], [2.262, 6.747, 5.477], [4.915, 5.637, 5.935], [5.705, 4.992, 8.609], [0.45, 7.308, 0.245], [7.792, 1.056, 6.21], [9.206, 3.289, 0.343], [7.53, 9.439, 2.669], [1.986, 4.333, 0.814], [0.614, 4.664, 9.683]], "Y": [[5.248, 10.115, 8.268], [10.354, 5.436, 5.873], [6.235, 6.657, 0.975], [2.871, 10.296, 5.067], [2.211, 7.649, 8.437], [2.006, 3.135, 4.307], [0.379, 2.039, 6.984], [1.338, 6.405, 2.75], [3.094, 9.731, 0.689], [7.053, 4.777, 3.908], [6.479, 2.004, 9.632], [9.906, 10.758, 4.071]]}}, "run_times": ["melt and quench on the learned potential PET-MAD-S 1.6 (with VASP's single points, to correct its pressure), 6 runs (95 to 100 atoms): 6,658 to 11,149 s each on 4 vCPUs (AMD EPYC).", "r²SCAN+rVV10 relaxation in VASP, 6 runs (95 to 100 atoms): 367 to 557 s each on 16 vCPUs (AMD EPYC).", "r²SCAN response to a field in VASP, 4 runs (98 to 100 atoms): 1,432 to 2,066 s each on 16 vCPUs (AMD EPYC).", "r²SCAN+rVV10 force constants in VASP, 4 runs (98 to 100 atoms): 407 to 1,090 s each on 16 vCPUs (AMD EPYC).", "r²SCAN+rVV10 elastic constants in VASP, 6 runs (95 to 100 atoms): 766 to 2,733 s each on 16 vCPUs (AMD EPYC).", "HSE06 levels in VASP, 4 runs (98 to 100 atoms): 116 to 203 s each on 16 vCPUs (AMD EPYC, Intel Xeon).", "r²SCAN optical spectrum in VASP, 4 runs (98 to 100 atoms): 545 to 874 s each on 16 vCPUs (AMD EPYC)."]}